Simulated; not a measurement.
{"formula": "BaPd2P2", "space_group": "P4/mmm", "property": "surface energy and work function", "of": {"face": "(0 0 1)", "termination": "half a plane of Ba, with P at 1.68 Å beneath it as cut"}, "method": {"name": "r²SCAN on a slab", "program": "dft", "known_error": "In our r²SCAN tests, work functions were 0.2 eV too low on average and up to 0.7 (37 faces of 16 crystals), and five elements' mean surface energies within 21% of measurement; compounds' are untested."}, "notes": ["The surface stress is rough: in our test on one face of a metal, it went from 0.8 to 1.9 N/m with the mesh and the thickness.", "The cut leaves half of one plane on each side, and a face that ends in a whole plane can have very different values.", "The cut breaks 21.9 Ba–P (3.46 Å) bonds per nm², for the two new faces together.", "The slab is bare and stoichiometric. A learned potential (PET-OMat) chose its cut and starting positions, from which r²SCAN relaxed it. A reconstruction may have been missed, and no other thickness was tried."], "caution": "The crystal's structure or ground state is in some doubt; see the notes after the results.", "structure": {"cell": {"a": 4.277, "c": 5.727}, "sites": [["Ba", "1a", 0, 0, 0], ["Pd", "2e", 0, 0.5, 0.5], ["P", "2h", 0.5, 0.5, 0.2931]], "relaxed_in": "r²SCAN", "starting_structure": "a calculated one from the Materials Project", "slab": {"atoms": 30, "thickness_A": 17.2, "surface_cell": {"a": 6.05, "b": 6.05, "gamma": 90.0}}}, "values": {"surface_energy_J_per_m2": 0.71, "work_function_eV": 1.43, "tensile_surface_stress_averaged_over_directions_N_per_m": 0.1, "outer_atoms_move_out_from_slab_middle_A": {"Ba": -0.5}}, "ground_state": {"method": "r²SCAN", "program": "dft", "energy_above_hull_meV_per_atom": 0, "magnetic_order": "none"}, "notes_on_the_results": {"notes": ["The remaining notes are on the crystal's structure and ground state.", "Learned potentials relaxed some other structures of this formula and put them higher, and DFT didn't calculate them, so one may still be lower."]}, "run_times": {"this_property": ["The learned potential PET-OMat, first guess at the structure, which DFT may not use (5 atoms): 11 s on 4 vCPUs (Intel Xeon).", "The learned potential PET-OMat, screening and relaxations of candidate slabs, 3 runs (at most 112 atoms): from 36 s (1 face) to 3.9 min (12 faces) on 16 vCPUs (AMD EPYC), summing to 5.1 min.", "r²SCAN relaxation in a fixed cell, 5 runs (cell with vacuum): from 25 s (30 atoms, 36 k-points, 4 steps) to 98 s (25 atoms, 54 k-points, 6 steps) on 16 vCPUs (AMD EPYC), summing to 4.7 min.", "r²SCAN single point, 8 runs: from 14 s (10 atoms, 972 k-points) to 93 s (50 atoms, 52 k-points, cell with vacuum) on 16 vCPUs (AMD EPYC), summing to 5.5 min.", "r²SCAN single point, 2 runs (5 atoms): 44 s (2,080 k-points) and 46 s (1,976 k-points) on 4 vCPUs.", "Together these used 4.2 vCPU-hours.", "These runs were for 5 cuts of its faces together."]}}